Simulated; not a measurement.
{"formula": "Ca2SiB2O7", "space_group": "P-42_1m", "property": "infrared spectrum", "method": {"name": "r²SCAN, from the harmonic vibrations at Γ and the Born charges", "program": "dft", "known_error": "In our tests of r²SCAN on 200 measured infrared and Raman lines of 41 crystals, half of the frequencies were within 1.6% and nine in ten within 7%, soft ones worst, but no intensity was compared with a measurement."}, "notes": ["By symmetry, the optical modes are 10A1 + 7B1, seen in Raman spectra alone; 10B2 + 18E, seen in both Raman and infrared spectra; and 6A2, seen in neither.", "Only a few kinds of bond are examined in naming a mode's motion, so it may also stretch others.", "The lines are at their harmonic, transverse frequencies. Stability away from Γ wasn't calculated. Intensities are areas, averaged over directions and for a mole of the formula as it's written. A relative one has the largest as 100, and is null where symmetry forbids the line. Brackets give the direction of the field that is absorbed. Only the main shares of the kinetic energy are given.", "The remaining notes are on the crystal's structure and ground state.", "The gap in r²SCAN is typically 20 to 30% too narrow, by our tests."], "caution": "Some of these results are doubtful; see the notes after them.", "structure": {"cell": {"a": 7.103, "c": 4.806}, "sites": [["Ca", "4e", 0.1604, 0.6604, 0.4895], ["Si", "2a", 0, 0, 0], ["B", "4e", 0.3671, 0.8671, 0.0381], ["O", "2c", 0, 0.5, 0.8413], ["O", "4e", 0.3559, 0.8559, 0.7513], ["O", "8f", 0.0788, 0.1763, 0.813]], "relaxed_in": "r²SCAN", "starting_structure": "a measured one from the Crystallography Open Database"}, "values": {"infrared_active_lines": 28, "strongest_line_cm-1": 1214, "its_intensity_km_per_mol": 2073, "total_intensity_km_per_mol": 10397, "highest_polar_longitudinal_frequency_cm-1": 1343, "lines": [{"frequency_cm-1": 154, "symmetry": "B1", "relative_intensity": null, "raman_active": true, "kinetic_energy": "Ca 88%"}, {"frequency_cm-1": 156, "symmetry": "E (⊥ c)", "relative_intensity": 0, "raman_active": true, "kinetic_energy": "O 47%, Ca 43%"}, {"frequency_cm-1": 208, "symmetry": "A1", "relative_intensity": null, "raman_active": true, "kinetic_energy": "Ca 97%"}, {"frequency_cm-1": 210, "symmetry": "A2", "relative_intensity": null, "raman_active": false, "kinetic_energy": "Ca 86%"}, {"frequency_cm-1": 213, "symmetry": "E (⊥ c)", "relative_intensity": 6, "raman_active": true, "kinetic_energy": "Ca 66%, O 25%"}, {"frequency_cm-1": 228, "symmetry": "E (⊥ c)", "relative_intensity": 6, "raman_active": true, "kinetic_energy": "Ca 64%, O 28%"}, {"frequency_cm-1": 232, "symmetry": "A1", "relative_intensity": null, "raman_active": true, "kinetic_energy": "Ca 51%, O 42%"}, {"frequency_cm-1": 233, "symmetry": "B1", "relative_intensity": null, "raman_active": true, "kinetic_energy": "O 77%, Si 20%", "motion": "bends B₂O₇ groups"}, {"frequency_cm-1": 254, "symmetry": "A2", "relative_intensity": null, "raman_active": false, "kinetic_energy": "O 77%", "motion": "turns B₂O₇ groups"}, {"frequency_cm-1": 259, "symmetry": "B2 (∥ c)", "relative_intensity": 20, "raman_active": true, "kinetic_energy": "Ca 57%, O 35%"}, {"frequency_cm-1": 271, "symmetry": "E (⊥ c)", "relative_intensity": 21, "raman_active": true, "kinetic_energy": "O 69%, Ca 15%"}, {"frequency_cm-1": 280, "symmetry": "B1", "relative_intensity": null, "raman_active": true, "kinetic_energy": "O 54%, Si 24%"}, {"frequency_cm-1": 294, "symmetry": "E (⊥ c)", "relative_intensity": 2, "raman_active": true, "kinetic_energy": "O 79%"}, {"frequency_cm-1": 301, "symmetry": "E (⊥ c)", "relative_intensity": 13, "raman_active": true, "kinetic_energy": "Ca 59%, O 35%"}, {"frequency_cm-1": 311, "symmetry": "A1", "relative_intensity": null, "raman_active": true, "kinetic_energy": "O 62%, Ca 23%, B 15%", "motion": "shifts B₂O₇ groups"}, {"frequency_cm-1": 340, "symmetry": "B2 (∥ c)", "relative_intensity": 1, "raman_active": true, "kinetic_energy": "Ca 79%, O 16%"}, {"frequency_cm-1": 345, "symmetry": "A2", "relative_intensity": null, "raman_active": false, "kinetic_energy": "O 97%", "motion": "bends B₂O₇ groups"}, {"frequency_cm-1": 357, "symmetry": "E (⊥ c)", "relative_intensity": 1, "raman_active": true, "kinetic_energy": "O 85%"}, {"frequency_cm-1": 366, "symmetry": "A1", "relative_intensity": null, "raman_active": true, "kinetic_energy": "O 86%", "motion": "bends B₂O₇ groups"}, {"frequency_cm-1": 368, "symmetry": "B2 (∥ c)", "relative_intensity": 15, "raman_active": true, "kinetic_energy": "O 72%, Ca 19%", "motion": "bends B₂O₇ groups"}, {"frequency_cm-1": 375, "symmetry": "A1", "relative_intensity": null, "raman_active": true, "kinetic_energy": "O 83%", "motion": "bends B₂O₇ groups"}, {"frequency_cm-1": 395, "symmetry": "E (⊥ c)", "relative_intensity": 16, "raman_active": true, "kinetic_energy": "O 79%", "motion": "bends B₂O₇ groups"}, {"frequency_cm-1": 405, "symmetry": "B2 (∥ c)", "relative_intensity": 3, "raman_active": true, "kinetic_energy": "O 56%, Si 27%", "motion": "bends B₂O₇ groups"}, {"frequency_cm-1": 427, "symmetry": "B1", "relative_intensity": null, "raman_active": true, "kinetic_energy": "O 97%", "motion": "bends B₂O₇ groups"}, {"frequency_cm-1": 432, "symmetry": "E (⊥ c)", "relative_intensity": 2, "raman_active": true, "kinetic_energy": "O 73%, Si 24%", "motion": "bends B₂O₇ groups"}, {"frequency_cm-1": 448, "symmetry": "E (⊥ c)", "relative_intensity": 37, "raman_active": true, "kinetic_energy": "O 71%, B 17%"}, {"frequency_cm-1": 487, "symmetry": "B2 (∥ c)", "relative_intensity": 0, "raman_active": true, "kinetic_energy": "O 87%", "motion": "bends B₂O₇ groups"}, {"frequency_cm-1": 528, "symmetry": "A2", "relative_intensity": null, "raman_active": false, "kinetic_energy": "O 99%", "motion": "bends B₂O₇ groups"}, {"frequency_cm-1": 537, "symmetry": "E (⊥ c)", "relative_intensity": 7, "raman_active": true, "kinetic_energy": "O 79%", "motion": "bends B₂O₇ groups"}, {"frequency_cm-1": 575, "symmetry": "A1", "relative_intensity": null, "raman_active": true, "kinetic_energy": "O 97%", "motion": "bends B₂O₇ groups"}, {"frequency_cm-1": 600, "symmetry": "B1", "relative_intensity": null, "raman_active": true, "kinetic_energy": "O 86%"}, {"frequency_cm-1": 621, "symmetry": "E (⊥ c)", "relative_intensity": 26, "raman_active": true, "kinetic_energy": "O 66%, B 24%"}, {"frequency_cm-1": 627, "symmetry": "B2 (∥ c)", "relative_intensity": 3, "raman_active": true, "kinetic_energy": "O 84%", "motion": "bends B₂O₇ groups"}, {"frequency_cm-1": 648, "symmetry": "E (⊥ c)", "relative_intensity": 90, "raman_active": true, "kinetic_energy": "B 54%, O 42%", "motion": "bends B₂O₇ groups"}, {"frequency_cm-1": 648, "symmetry": "B1", "relative_intensity": null, "raman_active": true, "kinetic_energy": "B 75%, O 25%"}, {"frequency_cm-1": 713, "symmetry": "A2", "relative_intensity": null, "raman_active": false, "kinetic_energy": "B 56%, O 43%", "motion": "bends B₂O₇ groups"}, {"frequency_cm-1": 735, "symmetry": "E (⊥ c)", "relative_intensity": 30, "raman_active": true, "kinetic_energy": "O 56%, B 44%", "motion": "bends B₂O₇ groups"}, {"frequency_cm-1": 759, "symmetry": "A1", "relative_intensity": null, "raman_active": true, "kinetic_energy": "O 89%", "motion": "stretches B–O symmetrically"}, {"frequency_cm-1": 769, "symmetry": "B2 (∥ c)", "relative_intensity": 3, "raman_active": true, "kinetic_energy": "O 91%", "motion": "stretches B–O symmetrically"}, {"frequency_cm-1": 865, "symmetry": "B1", "relative_intensity": null, "raman_active": true, "kinetic_energy": "O 55%, Si 40%", "motion": "stretches Si–O"}, {"frequency_cm-1": 866, "symmetry": "A1", "relative_intensity": null, "raman_active": true, "kinetic_energy": "O 58%, B 42%", "motion": "bends B₂O₇ groups"}, {"frequency_cm-1": 871, "symmetry": "E (⊥ c)", "relative_intensity": 41, "raman_active": true, "kinetic_energy": "O 73%, Si 21%", "motion": "stretches Si–O"}, {"frequency_cm-1": 904, "symmetry": "A2", "relative_intensity": null, "raman_active": false, "kinetic_energy": "O 71%, B 28%"}, {"frequency_cm-1": 911, "symmetry": "B2 (∥ c)", "relative_intensity": 0, "raman_active": true, "kinetic_energy": "O 55%, B 35%", "motion": "stretches B–O"}, {"frequency_cm-1": 912, "symmetry": "E (⊥ c)", "relative_intensity": 28, "raman_active": true, "kinetic_energy": "O 47%, Si 43%", "motion": "stretches Si–O"}, {"frequency_cm-1": 929, "symmetry": "A1", "relative_intensity": null, "raman_active": true, "kinetic_energy": "O 54%, B 46%", "motion": "stretches B–O"}, {"frequency_cm-1": 952, "symmetry": "B2 (∥ c)", "relative_intensity": 13, "raman_active": true, "kinetic_energy": "B 51%, O 32%, Si 17%"}, {"frequency_cm-1": 1089, "symmetry": "E (⊥ c)", "relative_intensity": 4, "raman_active": true, "kinetic_energy": "O 68%, B 17%", "motion": "stretches B–O antisymmetrically"}, {"frequency_cm-1": 1139, "symmetry": "E (⊥ c)", "relative_intensity": 11, "raman_active": true, "kinetic_energy": "B 68%, O 31%", "motion": "stretches B–O antisymmetrically"}, {"frequency_cm-1": 1190, "symmetry": "A1", "relative_intensity": null, "raman_active": true, "kinetic_energy": "B 72%, O 28%", "motion": "stretches B–O"}, {"frequency_cm-1": 1214, "symmetry": "B2 (∥ c)", "relative_intensity": 100, "raman_active": true, "kinetic_energy": "B 71%, O 26%", "motion": "stretches B–O"}]}, "ground_state": {"method": "r²SCAN", "program": "dft", "energy_above_hull_meV_per_atom": 0, "magnetic_order": "none"}, "notes_on_the_results": {"notes": ["The second strongest line, at 648 cm⁻¹, is 90% as strong as the strongest, so a small error could make them change places.", "The Born charges, as means over directions and each element's atoms, are 2.41 for Ca, 3.34 for Si, 2.54 for B and −1.89 for O. A line's dipole needn't follow from the mean Born charges, since their principal values run from −2.75 to −1.34 for O."]}, "run_times": {"this_property": ["r²SCAN DFPT Γ-point phonons, permittivity and Born charges with their ground state (24 atoms, 48 k-points, further k-points of its own for the field's response): 52 s on 16 vCPUs (AMD EPYC)."]}}